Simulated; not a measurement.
{"formula": "Ca4Co2NiC5", "space_group": "C2/m", "property": "relaxed structure and formation energy", "method": {"name": "r²SCAN", "program": "dft", "known_error": "On magnetic metals in our tests, it missed measured formation enthalpies by 0.08 eV per atom and volumes by 2% on average. Its competing phases and elements may have used any of our builds. Put on one zero, their energies agreed within 0.13 meV per atom in nine of ten, but about one magnetic run in fifty ended in another state."}, "notes": ["A learned potential took the relaxation's first steps, and DFT finished it. No distortion of lower symmetry was looked for, except any that an order of spins or orbitals brings, so the crystal may be unstable against one.", "The hull is built from a list of measured and predicted phases of these elements, in the same method. Most of those were relaxed by a learned potential and then loosely by DFT, which in a few left the potential's cell as it was.", "In our tests the cohesive energies of 22 transition metals missed by 0.4 eV per atom on average, and a compound carries its elements' errors in proportion.", "The states at the Fermi level are averaged over about 0.1 eV.", "A label such as Ca1 counts that element's sites, in the structure's order.", "Our list of phases has no other structure of this formula, so none was compared.", "r²SCAN puts the magnetic metals Cr, Fe and Co too low in energy beside many of their compounds, so one that has been made can seem unstable, most of all where that element is among its competing phases. In our tests, the formation energies of CoSb, Co₂P, Zr₂Co, HfCo₂, FeGe, FeSi and Cr₃Si lay about 0.1 to 0.2 eV per atom above measured ones, but those of Pt's alloys with Cr or Fe (CrPt₃, FePt, FePt₃ and Fe₃Pt) lay about as far below.", "r²SCAN can give a metal moments that are too large, or that the real one lacks, and can choose the wrong order."], "caution": "Some of these results are doubtful; see the notes after them.", "structure": {"cell": {"a": 11.027, "b": 3.697, "c": 9.854, "beta": 112.33}, "sites": [["Ca", "4i", 0.1004, 0, 0.4002], ["Ca", "4i", 0.256, 0, 0.8362], ["Co", "4i", 0.4592, 0, 0.161], ["Ni", "2a", 0, 0, 0], ["C", "2b", 0, 0.5, 0], ["C", "4i", 0.3281, 0, 0.3882], ["C", "4i", 0.3981, 0, 0.3081]], "relaxed_in": "r²SCAN", "before_relaxation": {"source": "a calculated one, made by putting other elements into a structure from the Materials Project or the Crystallography Open Database and relaxing it with the learned potential PET-OMat", "space_group": "C2/m", "cell": {"a": 11.142, "b": 3.728, "c": 9.819, "beta": 112.78}, "sites": [["Ca", "4i", 0.1017, 0, 0.3995], ["Ca", "4i", 0.2551, 0, 0.8367], ["Co", "4i", 0.4612, 0, 0.1623], ["Ni", "2a", 0, 0, 0], ["C", "2b", 0, 0.5, 0], ["C", "4i", 0.3264, 0, 0.3867], ["C", "4i", 0.399, 0, 0.3095]]}}, "values": {"formation_energy_eV_per_atom": -0.151, "energy_above_hull_meV_per_atom": 66, "cohesive_energy_eV_per_atom": 5.19, "band_gap_eV": 0.0, "states_at_fermi_level_per_eV_per_atom": 0.33, "unenhanced_sommerfeld_coefficient_mJ_per_K2_per_mol_of_atoms": 0.79, "density_g_per_cm3": 3.55, "volume_Å3_per_atom": 15.48, "magnetic_order": "antiferromagnetic", "kind_of_order_is_decided_in_this_method": false, "net_moment_μB_per_formula_unit": 0.0, "dimensions_of_bonding": 3, "is_polar": false, "nearest_neighbours_Å": {"C–C": 1.3, "Co–C": 1.81, "Ni–C": 1.85, "Ca–C": 2.55}, "neighbours": {"Ca1": "5 C (1 at 2.56, 2 at 2.67 and 2 at 2.77 Å) [4 more C at 3.41 to 3.49 Å]", "Ca2": "5 C (2 at 2.55, 1 at 2.56 and 2 at 2.76 Å)", "Co": "2 C at 1.81 and 1.82 Å (173° apart) and 2 Ni at 2.58 Å", "Ni": "2 C at 1.85 Å (180° apart) and 4 Co at 2.58 Å", "C1": "2 Co at 1.81 Å, 2 Ni at 1.85 Å and 2 Ca at 2.56 Å", "C2": "1 C at 1.30 Å and 5 Ca (1 at 2.56, 2 at 2.67 and 2 at 2.76 Å)", "C3": "1 C at 1.30 Å, 1 Co at 1.82 Å (C–C–Co 167°) and 4 Ca (2 at 2.55 and 2 at 2.77 Å)"}, "shortest_distances_of_other_pairs_Å": {"Ca–Co": 2.93, "Ca–Ni": 3.16, "Ca–Ca": 3.48, "Co–Co": 3.61, "Ni–Ni": 3.7}, "lowest_mixture_of_other_formulas": [{"formula": "Ca2C3", "space_group": "C2/m", "share_of_atoms": 0.463, "formation_energy_eV_per_atom": -0.28, "structure_is_from": "our own calculations"}, {"formula": "Ca4Ni3C5", "space_group": "C2/m", "share_of_atoms": 0.333, "formation_energy_eV_per_atom": -0.264, "structure_is_from": "the Materials Project"}, {"formula": "Co", "share_of_atoms": 0.167}, {"formula": "Ca", "share_of_atoms": 0.037}], "energy_above_that_mixture_meV_per_atom": 66}, "notes_on_the_results": {"notes": ["Through its 5 C, Ca1 shares edges with 6 Ca, and corners with 6 Ca (Ca–C–Ca 90 to 177°). Through its 5 C, Ca2 shares edges with 4 Ca, and corners with 7 Ca (Ca–C–Ca 90 to 180°). That count leaves out Co and Ni.", "The formation energy is relative to fcc Ca, ferromagnetic fcc Co (lower in r²SCAN than its usual form), ferromagnetic fcc Ni and graphite.", "The magnetic order is undecided, since the lowest states are too close to rank with confidence."]}, "run_times": {"relaxation_and_ground_state": ["The learned potential PET-OMat, first guess at the structure, which DFT may not use (12 atoms): 12 s on 4 vCPUs (AMD EPYC).", "r²SCAN single point, 6 runs: from 10 s (12 atoms, 48 k-points, spin-polarised) to 69 s (24 atoms, 100 k-points, spin-polarised, light settings) on 4 vCPUs, summing to 4.0 min.", "r²SCAN single point, 9 runs (spin-polarised): from 7 s (12 atoms, 200 k-points, light settings) to 64 s (48 atoms, 60 k-points, light settings) on 16 vCPUs, summing to 3.4 min.", "r²SCAN single point, 2 runs (spin-polarised): 4 s (12 atoms, 750 k-points) and 5 s (24 atoms, 375 k-points) on one H100 GPU.", "r²SCAN relaxation (12 atoms, 200 k-points, spin-polarised, 6 steps): 20 s on 16 vCPUs (AMD EPYC).", "r²SCAN relaxation (24 atoms, 375 k-points, spin-polarised, 4 steps): 7 s on one H100 GPU.", "r²SCAN single point, 2 runs (spin-polarised, light settings): 16 s (12 atoms, 180 k-points) and 21 s (24 atoms, 100 k-points) on 16 vCPUs (AMD EPYC).", "r²SCAN single point, 2 runs (24 atoms, spin-polarised, light settings): 60 s (90 k-points) and 3.5 min (100 k-points) on 4 vCPUs.", "r²SCAN single point with band energies (24 atoms, 375 k-points, bands at 168 k-points, spin-polarised): 6 s on one H100 GPU.", "Together these used 1.7 vCPU-hours and 22 s of an H100."]}}